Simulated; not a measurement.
{"formula": "Ni3Fe4(PO4)6", "space_group": "P-1", "property": "orbital make-up of the electronic states", "method": {"name": "r²SCAN+U (U = 2.4 eV on Ni and 2.5 eV on Fe), with Löwdin's projections of the states", "program": "our DFT code", "known_error": "In our tests on eleven compounds of Cr to Ni, VASP's U, which acts on other orbitals than our DFT code's, gave the d states 1 to 9 points more of the valence edge, in one made the lowest empty state another band's, and moved the d states' centre up by up to 0.4 eV and the anion's p down by up to 0.6 in the five where those were compared, while another choice of orbitals often changes a share by 10 to 60% of itself."}, "notes": ["Our DFT code projects the states on free atoms' orbitals, made orthogonal by Löwdin's method, and our own script averages over energy, so counts and shares are approximate.", "A shell's centre is the mean energy of the middle 80% of its filled states, over all its element's atoms, and its marks are the means around their 10% and 90% points. Its count includes its share of the bonds, so a formally empty shell has one too.", "What a shell has below the lowest energy that is counted, as in the 2s bands of N, O and F, is left out, so its count can be short.", "Energies are from the valence-band top, and states are counted down to −12 eV. A shell may have gaps between its marks, so its centre is a mean and needn't be a level. Weight in a distant band can pull a mark far out, and the centre too.", "The U lowers the filled states of the shell that it acts on and raises the empty ones, so these figures depend on its size.", "The shares of the highest filled and the lowest empty state are means over any states that are degenerate with them. Those within 0.3 eV can differ, since a flatter band nearby can outweigh that state.", "The rest of the states lies in shells that aren't named, such as most elements' outer s, or in no orbital, as between the atoms. Most metals' empty p shells aren't projected on, so their neighbours' counts and shares take in part of that weight.", "The remaining notes are on the crystal's structure and ground state.", "In our tests on oxides, the gap in r²SCAN with a U missed measured ones by 0.5 eV on average, and was about as often too wide as too narrow.", "r²SCAN+U can choose the wrong magnetic order, or give one to a crystal that really has none."], "values": {"filled_shells": {"Ni 3d": {"electrons_per_atom": 8.2, "centre_eV": -2.48, "lower_mark_eV": -5.1, "upper_mark_eV": -0.7}, "Fe 3d": {"electrons_per_atom": 5.6, "centre_eV": -5.84, "lower_mark_eV": -7.8, "upper_mark_eV": -1.9}, "P 3p": {"electrons_per_atom": 1.0, "centre_eV": -5.31, "lower_mark_eV": -7.2, "upper_mark_eV": -2.2}, "O 2p": {"electrons_per_atom": 5.1, "centre_eV": -3.12, "lower_mark_eV": -7.0, "upper_mark_eV": -0.6}}, "shares_within_0.3_eV_of_the_valence_band_top_percent": {"O 2p": 83, "Ni 3d": 12, "Fe 3d": 4, "the rest": 2}, "shares_within_0.3_eV_of_the_conduction_band_bottom_percent": {"Fe 3d": 89, "O 2p": 8, "P 3p": 1, "the rest": 1}, "shares_of_the_highest_filled_state_percent": {"O 2p": 83, "Ni 3d": 12, "Fe 3d": 3, "the rest": 2}, "shares_of_the_lowest_empty_state_percent": {"Fe 3d": 89, "O 2p": 9, "P 3p": 1, "the rest": 2}}, "structure": {"cell": {"a": 6.327, "b": 7.929, "c": 9.201, "alpha": 104.43, "beta": 108.68, "gamma": 101.24}, "sites": [["Ni", "1a", 0, 0, 0], ["Ni", "2i", 0.2663, 0.8023, 0.2738], ["Fe", "2i", 0.0489, 0.7252, 0.5256], ["Fe", "2i", 0.3902, 0.4521, 0.1202], ["P", "2i", 0.0909, 0.5951, 0.8342], ["P", "2i", 0.2355, 0.1458, 0.7758], ["P", "2i", 0.3974, 0.2254, 0.375], ["O", "2i", 0.022, 0.1907, 0.6692], ["O", "2i", 0.0614, 0.552, 0.6534], ["O", "2i", 0.1177, 0.7876, 0.9246], ["O", "2i", 0.1269, 0.5331, 0.1624], ["O", "2i", 0.2138, 0.9467, 0.7096], ["O", "2i", 0.2347, 0.1939, 0.9508], ["O", "2i", 0.2468, 0.2697, 0.4695], ["O", "2i", 0.2733, 0.0395, 0.2367], ["O", "2i", 0.3066, 0.5338, 0.914], ["O", "2i", 0.3684, 0.7736, 0.5002], ["O", "2i", 0.4541, 0.3695, 0.2982], ["O", "2i", 0.4631, 0.2628, 0.778]], "relaxed_in": "r²SCAN+U (U = 2.4 eV on Ni and 2.5 eV on Fe)", "starting_structure": "a measured one from the Crystallography Open Database"}, "ground_state": {"method": "r²SCAN+U", "program": "our DFT code", "energy_above_hull_meV_per_atom": 0, "magnetic_order": "antiferromagnetic"}, "run_times": {"this_property": ["Our DFT code, r²SCAN+U single point with density of states (74 atoms, 36 k-points, 294-point k-mesh for the density of states, spin-polarised): 22 min on 16 vCPUs (AMD EPYC)."]}}